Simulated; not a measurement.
{"formula": "NaBCl4", "space_group": "I-42m", "property": "band gap", "method": {"name": "HSE06, without phonons or spin–orbit coupling, but for the values that name the coupling", "program": "our DFT code"}, "notes": ["Coordinates of k are in the reciprocal axes of the conventional cell."], "values": {"band_gap_eV": 6.75, "gap_type": "indirect", "valence_top_at": "zone-boundary point k = (0, 0, 1)", "conduction_bottom_at": "Γ", "least_direct_gap_eV": 7.18, "least_direct_gap_at": "zone-boundary point k = (0, 0, 1)", "band_gap_with_spin_orbit_eV": 6.75}, "structure": {"cell": {"a": 6.212, "c": 7.276}, "sites": [["Na", "2a", 0, 0, 0], ["B", "2b", 0, 0, 0.5], ["Cl", "8i", 0.172, 0.172, 0.3509]], "relaxed_in": "r²SCAN", "starting_structure": "a calculated one, made by putting other elements into a structure from the Materials Project or the Crystallography Open Database and relaxing it with the learned potential PET-OMat"}, "ground_state": {"method": "r²SCAN", "program": "our DFT code", "energy_above_hull_meV_per_atom": 13, "band_gap_eV": 6.11, "magnetic_order": "none"}, "repeats": [{"of": "relaxation and ground state", "report": ["VASP relaxed NaBCl₄ again in r²SCAN, from our DFT code's structure but with its own starting spins, with VASP's own PAW files and energies of the elements. Our DFT code's values are in brackets.", "It has space group I-42m, with a = 6.211 Å (6.212 Å), c = 7.254 Å (7.276 Å), and no atom shifted by more than 0.003 Å within the cell.", "Formation energy: −1.429 eV per atom (−1.435).", "Volume: 23.32 Å³ per atom (23.40).", "Gap in HSE06: 6.77 eV (6.75).", "Gap in r²SCAN: 6.15 eV (6.11).", "For the gap, VASP ran HSE06 on a coarse k-mesh. Its gap is corrected by the change in our DFT code's from that mesh to the ground state's, which is under 0.01 eV."], "run_times": {"this_calculation": ["The learned potential PET-OMat, finite-difference Hessian to precondition DFT's relaxation (6 atoms): 8 s on 4 vCPUs (AMD EPYC).", "Our DFT code, HSE06 single point with band energies (6 atoms, 16 k-points, bands at 2 k-points): 5 s on 16 vCPUs (Intel Xeon)."]}}, {"of": "a study of the band edges with spin–orbit coupling", "report": ["VASP calculated the crystal again in r²SCAN with spin–orbit coupling, self-consistently and with no atom moved. VASP's levels were taken at the k-points of our DFT code's edges. The bands without the coupling are our DFT code's, and so is the finding of which levels have opposed spins.", "Band gap with the coupling: 6.13 eV, indirect, from the zone-boundary point k = (0, 0, 1) to Γ. At the valence edge's k-point the direct gap is only 23 meV wider. Here k is in the reciprocal axes of the conventional cell.", "Without the coupling, neither edge is a threefold level that lies clear of the other bands, so no split-off energy is given.", "Spins at the valence edge: the band's two branches lie within 1 meV of each other. Near the zone-boundary point k = (0, 0, 1) they have no splitting that is linear in k, or one with a coefficient under 0.05 eV Å. The fit gives about 0.011, which is too small for this tool to resolve.", "Spins at the conduction edge: the band's two branches lie within 1 meV of each other. Near Γ they have no splitting that is linear in k, or one with a coefficient under 0.05 eV Å."]}], "notes_on_the_results": {"notes": ["Spin–orbit coupling doesn't change the gap in r²SCAN on this structure, and so is taken not to change HSE06's.", "The remaining notes are on the crystal's structure and ground state.", "Another structure of this formula, one built by analogy with a form of LiGaCl₄, in space group P2_1/c, lies 10 meV per atom below the crystal."], "on_the_method": {"known_error": "In our tests on 19 halides to which it gave over 6 eV, HSE06 was 2 eV narrower than the measured gap on average."}}, "run_times": {"this_property": ["Our DFT code, HSE06 single point with band energies (6 atoms, 45 k-points, bands at 3 k-points): 16 s on 16 vCPUs (Intel Xeon).", "Our DFT code, r²SCAN+SOC single point with band energies (6 atoms, 4×4×4 k-mesh, with a search for the band edges over many further k-points): 9 s on 16 vCPUs (Intel Xeon).", "Together these used 6.7 vCPU-minutes.", "Of these, the runs added for a study of the band edges with spin–orbit coupling (methods run: r²SCAN+SOC) used 2.4 vCPU-minutes.", "A calculation may also rest on runs that weren't added for it."]}}